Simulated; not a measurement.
{"formula": "Ca2Cu2AsP", "space_group": "P-6m2", "property": "relaxed structure and formation energy", "method": {"name": "r²SCAN", "program": "dft", "known_error": "On compounds other than oxides and halides in our tests, it missed measured formation enthalpies by 0.06 eV per atom and volumes by 1.6% on average. Its competing phases and elements may have used any of our builds. Put on one zero, their energies agreed within 0.13 meV per atom in nine of ten, but about one magnetic run in fifty ended in another state."}, "notes": ["A learned potential took the relaxation's first steps, and DFT finished it. No distortion of lower symmetry was looked for, except any that an order of spins or orbitals brings, so the crystal may be unstable against one.", "The hull is built from a list of measured and predicted phases of these elements, in the same method. Most of those were relaxed by a learned potential and then loosely by DFT, which in a few left the potential's cell as it was.", "In our tests the cohesive energies of 22 transition metals missed by 0.4 eV per atom on average, and a compound carries its elements' errors in proportion.", "A label such as Cu1 counts that element's sites, in the structure's order.", "Our list of phases has no other structure of this formula, so none was compared."], "caution": "Some of these results are doubtful; see the notes after them.", "values": {"formation_energy_eV_per_atom": -0.964, "energy_above_hull_meV_per_atom": 8, "cohesive_energy_eV_per_atom": 4.0, "band_gap_eV": 0.0, "states_at_fermi_level_per_eV_per_atom": 0.02, "unenhanced_sommerfeld_coefficient_mJ_per_K2_per_mol_of_atoms": 0.05, "density_g_per_cm3": 4.54, "volume_Å3_per_atom": 19.08, "magnetic_order": "none", "dimensions_of_bonding": 3, "is_polar": false, "nearest_neighbours_Å": {"Cu–As": 2.36, "Cu–P": 2.36, "Ca–Cu": 3.06}, "neighbours": {"Ca": "6 Cu (3 at 3.06 and 3 at 3.10 Å), 3 P at 3.06 Å and 3 As at 3.10 Å [CaP₃As₃ octahedron, angles 82 to 97°]", "Cu1": "3 P at 2.36 Å and 6 Ca at 3.06 Å [CuP₃ trigonal plane]", "Cu2": "3 As at 2.36 Å and 6 Ca at 3.10 Å [CuAs₃ trigonal plane]", "As": "3 Cu at 2.36 Å and 6 Ca at 3.10 Å", "P": "3 Cu at 2.36 Å and 6 Ca at 3.06 Å"}, "shortest_distances_of_other_pairs_Å": {"Ca–Ca": 3.9}, "lowest_mixture_of_other_formulas": [{"formula": "CaCuAs", "space_group": "P6_3/mmc", "share_of_atoms": 0.5, "formation_energy_eV_per_atom": -0.946, "structure_is_from": "the Materials Project"}, {"formula": "CaCuP", "space_group": "P6_3/mmc", "share_of_atoms": 0.5, "formation_energy_eV_per_atom": -0.997, "structure_is_from": "the Materials Project"}], "energy_above_that_mixture_meV_per_atom": 8}, "structure": {"cell": {"a": 4.086, "c": 7.917}, "sites": [["Ca", "2g", 0, 0, 0.2461], ["Cu", "1c", "1/3", "2/3", 0], ["Cu", "1f", "2/3", "1/3", 0.5], ["As", "1d", "1/3", "2/3", 0.5], ["P", "1e", "2/3", "1/3", 0]], "relaxed_in": "r²SCAN", "before_relaxation": {"source": "a calculated one from the Open Quantum Materials Database", "space_group": "P-6m2", "cell": {"a": 4.114, "c": 7.897}, "sites": [["Ca", "2g", 0, 0, 0.2456], ["Cu", "1c", "1/3", "2/3", 0], ["Cu", "1f", "2/3", "1/3", 0.5], ["As", "1d", "1/3", "2/3", 0.5], ["P", "1e", "2/3", "1/3", 0]]}}, "notes_on_the_results": {"notes": ["The states at the Fermi level are averaged over about 0.1 eV. Its bands overlap so little that this average may be what gives it most of them, so they and the Sommerfeld coefficient are only rough.", "Through its 3 As and 3 P, Ca shares faces with 2 Ca, edges with 6 Ca and 6 Cu, and corners with 12 Ca (Ca–P/As–Ca 135°) and 6 Cu. Through its 3 P, Cu1 shares edges with 6 Ca, and corners with 6 Ca and 6 Cu (Cu–P–Cu 120°). Through its 3 As, Cu2 shares edges with 6 Ca, and corners with 6 Ca and 6 Cu (Cu–As–Cu 120°).", "The formation energy is relative to fcc Ca, fcc Cu, black As (not its usual form) and black P (measured enthalpies usually start from red P or else from white P, which lies higher).", "No lower state came from starting with parallel spins.", "Any gap is under 0.05 eV, as the valence and conduction bands touch or nearly do. They are at most 0.02 eV apart.", "Its bands, in r²SCAN, touch or overlap only slightly, and that functional can close a real gap."]}, "run_times": {"relaxation_and_ground_state": ["The learned potential PET-MAD, first guess at the structure, which DFT may not use (6 atoms): 22 s on 4 vCPUs (AMD EPYC).", "r²SCAN single point, 6 runs (6 atoms): from 7 s (405 k-points, light settings) to 13 s (1,008 k-points) on 4 vCPUs (AMD EPYC), summing to 63 s.", "r²SCAN relaxation (6 atoms, 405 k-points, 3 steps): 13 s on 4 vCPUs (AMD EPYC).", "r²SCAN single point with band energies, 3 runs (6 atoms, 500 k-points): from 8 s (bands at 9 k-points) to 15 s (bands at 169 k-points) on 4 vCPUs (AMD EPYC), summing to 32 s.", "r²SCAN single point with band energies (6 atoms, 500 k-points, bands at 481 k-points): 11 s on 16 vCPUs (AMD EPYC).", "Together these used 12 vCPU-minutes."]}}